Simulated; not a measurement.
{"formula": "C14H11LiO4", "space_group": "P-1", "property": "electric field gradients and quadrupole couplings", "method": {"name": "r²SCAN+rVV10", "program": "dft", "known_error": "In our tests on 74 crystals, 83 quadrupole couplings of various elements lay typically 10% from the measured ones, and within 25% four times in five, though small ones can be far off."}, "notes": ["The gradients are for atoms at rest. Vzz is the tensor's principal value of largest size. A coupling is the size of eQVzz/h, for the isotope's tabulated quadrupole moment Q (Stone, IAEA, INDC(NDS)-0833, 2021). A site's number counts its element's sites in the structure's order.", "Our tests had no ²H. Where water or a CH₃, NH₃ or NH₄ group turns, a measured coupling is an average, and can be far smaller.", "The remaining notes are on the crystal's structure and ground state.", "The gap in r²SCAN+rVV10 is typically 20 to 30% too narrow, by our tests."], "caution": "Some of these results are doubtful; see the notes after them.", "structure": {"cell": {"a": 5.359, "b": 8.265, "c": 13.14, "alpha": 95.68, "beta": 94.6, "gamma": 95.04}, "sites": [["Li", "2i", 0.2034, 0.0586, 0.0614], ["H", "2i", 0.0467, 0.1635, 0.6307], ["H", "2i", 0.0278, 0.444, 0.9216], ["H", "2i", 0.079, 0.2206, 0.2246], ["H", "2i", 0.1387, 0.3697, 0.3989], ["H", "2i", 0.1622, 0.7743, 0.2094], ["H", "2i", 0.185, 0.6673, 0.4798], ["H", "2i", 0.3712, -0.0054, 0.2929], ["H", "2i", 0.3631, 0.4583, 0.2624], ["H", "2i", 0.4161, 0.7665, 0.0404], ["H", "2i", 0.444, 0.3235, 0.6035], ["H", "2i", 0.4291, 0.1423, 0.4672], ["C", "2i", 0.0118, 0.2948, 0.7778], ["C", "2i", 0.0292, 0.7131, 0.6241], ["C", "2i", 0.0615, 0.7977, 0.7218], ["C", "2i", 0.1288, 0.2608, 0.6884], ["C", "2i", 0.1194, 0.4173, 0.8523], ["C", "2i", 0.2119, 0.7338, 0.5559], ["C", "2i", 0.278, 0.9035, 0.7519], ["C", "2i", 0.3164, 0.9948, 0.857], ["C", "2i", 0.3533, 0.3498, 0.6732], ["C", "2i", 0.3451, 0.5057, 0.8374], ["C", "2i", 0.4277, 0.8398, 0.5855], ["C", "2i", 0.4618, 0.4717, 0.7476], ["C", "2i", 0.461, 0.9234, 0.6832], ["C", "2i", 0.4616, 0.6394, 0.9138], ["O", "2i", 0.1379, 0.9928, 0.9135], ["O", "2i", 0.3388, 0.6643, 0.9958], ["O", "2i", 0.344, 0.2774, 0.0992], ["O", "2i", 0.4673, 0.931, 0.115]], "relaxed_in": "r²SCAN+rVV10", "starting_structure": "a measured one from the Crystallography Open Database"}, "values": {"sites": {"Li": {"Vzz_1e21_V_per_m2": 0.026, "asymmetry": 0.83, "Vzz_axis": "at 47° to its shortest bond (to O)", "isotope": "7Li", "quadrupole_coupling_size_MHz": 0.025, "highest_NQR_line_MHz": 0.014}, "H1": {"Vzz_1e21_V_per_m2": 2.87, "asymmetry": 0.06, "isotope": "2H", "quadrupole_coupling_size_MHz": 0.198, "highest_NQR_line_MHz": 0.151}, "H2": {"Vzz_1e21_V_per_m2": 2.87, "asymmetry": 0.05, "isotope": "2H", "quadrupole_coupling_size_MHz": 0.198, "highest_NQR_line_MHz": 0.151}, "H3": {"Vzz_1e21_V_per_m2": 2.78, "asymmetry": 0.06, "isotope": "2H", "quadrupole_coupling_size_MHz": 0.192, "highest_NQR_line_MHz": 0.147}, "H4": {"Vzz_1e21_V_per_m2": 2.9, "asymmetry": 0.06, "isotope": "2H", "quadrupole_coupling_size_MHz": 0.2, "highest_NQR_line_MHz": 0.153}, "H5": {"Vzz_1e21_V_per_m2": 2.82, "asymmetry": 0.07, "isotope": "2H", "quadrupole_coupling_size_MHz": 0.195, "highest_NQR_line_MHz": 0.149}, "H6": {"Vzz_1e21_V_per_m2": 2.88, "asymmetry": 0.06, "isotope": "2H", "quadrupole_coupling_size_MHz": 0.199, "highest_NQR_line_MHz": 0.152}, "H7": {"Vzz_1e21_V_per_m2": 2.91, "asymmetry": 0.04, "isotope": "2H", "quadrupole_coupling_size_MHz": 0.201, "highest_NQR_line_MHz": 0.153}, "H8": {"Vzz_1e21_V_per_m2": 2.91, "asymmetry": 0.05, "isotope": "2H", "quadrupole_coupling_size_MHz": 0.201, "highest_NQR_line_MHz": 0.153}, "H9": {"Vzz_1e21_V_per_m2": 2.26, "asymmetry": 0.14, "isotope": "2H", "quadrupole_coupling_size_MHz": 0.156, "highest_NQR_line_MHz": 0.123}, "H10": {"Vzz_1e21_V_per_m2": 2.94, "asymmetry": 0.07, "isotope": "2H", "quadrupole_coupling_size_MHz": 0.203, "highest_NQR_line_MHz": 0.156}, "H11": {"Vzz_1e21_V_per_m2": 2.89, "asymmetry": 0.07, "isotope": "2H", "quadrupole_coupling_size_MHz": 0.199, "highest_NQR_line_MHz": 0.153}, "C1": {"Vzz_1e21_V_per_m2": 3.1, "asymmetry": 0.03}, "C2": {"Vzz_1e21_V_per_m2": 2.86, "asymmetry": 0.18}, "C3": {"Vzz_1e21_V_per_m2": 3.47, "asymmetry": 0.08}, "C4": {"Vzz_1e21_V_per_m2": 3.25, "asymmetry": 0.16}, "C5": {"Vzz_1e21_V_per_m2": 3.55, "asymmetry": 0.12}, "C6": {"Vzz_1e21_V_per_m2": 3.17, "asymmetry": 0.16}, "C7": {"Vzz_1e21_V_per_m2": 2.38, "asymmetry": 0.51}, "C8": {"Vzz_1e21_V_per_m2": 3.96, "asymmetry": 0.38}, "C9": {"Vzz_1e21_V_per_m2": 2.73, "asymmetry": 0.22}, "C10": {"Vzz_1e21_V_per_m2": 2.1, "asymmetry": 0.76}, "C11": {"Vzz_1e21_V_per_m2": 2.86, "asymmetry": 0.16}, "C12": {"Vzz_1e21_V_per_m2": 3.32, "asymmetry": 0.09}, "C13": {"Vzz_1e21_V_per_m2": 3.3, "asymmetry": 0.08}, "C14": {"Vzz_1e21_V_per_m2": 3.77, "asymmetry": 0.83}, "O1": {"Vzz_1e21_V_per_m2": -13.0, "asymmetry": 0.58, "isotope": "17O", "quadrupole_coupling_size_MHz": 8.07, "highest_NQR_line_MHz": 2.29}, "O2": {"Vzz_1e21_V_per_m2": 12.5, "asymmetry": 0.2, "isotope": "17O", "quadrupole_coupling_size_MHz": 7.73, "highest_NQR_line_MHz": 2.3}, "O3": {"Vzz_1e21_V_per_m2": -14.1, "asymmetry": 0.32, "isotope": "17O", "quadrupole_coupling_size_MHz": 8.71, "highest_NQR_line_MHz": 2.56}, "O4": {"Vzz_1e21_V_per_m2": -12.6, "asymmetry": 0.71, "isotope": "17O", "quadrupole_coupling_size_MHz": 7.8, "highest_NQR_line_MHz": 2.17}}}, "ground_state": {"method": "r²SCAN+rVV10", "program": "dft", "energy_above_hull_meV_per_atom": 153, "magnetic_order": "none"}, "notes_on_the_results": {"notes": ["Where the asymmetry is near 1, Vzz's sign and axis say little.", "The remaining notes are on the crystal's structure and ground state.", "Its volume ends 5% smaller than in the measured structure from which it began. The calculation leaves out thermal and zero-point expansion."]}, "run_times": {"this_property": ["r²SCAN+rVV10 single point with electric field gradients (60 atoms, 80 k-points): 21 s on 16 vCPUs (AMD EPYC)."]}}